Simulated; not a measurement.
{"formula": "InTaO4", "space_group": "P2/c", "property": "surface energy and band edges", "of": {"face": "(0 1 0)", "termination": "2 O, with In at 0.33 Å beneath it as cut"}, "method": {"name": "r²SCAN on a slab, with HSE06 for the band edges that are marked so", "program": "dft", "known_error": "In our tests on ten faces, ionisation energies were on average 0.4 eV off in HSE06 and 0.8 in r²SCAN, and up to 1.1 and 1.7 too low (MgO), and seven faces' affinities 0.3 and 0.4 eV off on average, and up to 0.9 and 1.2; the surface energy is untested."}, "notes": ["The band edges are the crystal's own, and leave out the face's states in the gap.", "The cut breaks 16.0 In–O (2.23 Å) bonds per nm², for the two new faces together.", "The slab is bare and stoichiometric. A learned potential (PET-OMat) chose its cut and starting positions, from which r²SCAN relaxed it, with its middle held. A reconstruction may have been missed.", "The values leave out spin–orbit coupling.", "The remaining notes are on the crystal's structure and ground state.", "In a wide-gap oxide of Ti, V, Nb, Ta, Mo or W, the gap in r²SCAN is typically 0 to 15% below the measured edge of absorption, by our tests."], "values": {"surface_energy_J_per_m2": 0.97, "ionisation_energy_eV": 7.25, "electron_affinity_eV": 2.99, "ionisation_energy_hse06_eV": 7.98, "electron_affinity_hse06_eV": 2.66, "gap_at_face_eV": 3.73, "empty_surface_states_below_conduction_bottom_eV": 0.53, "tensile_surface_stress_averaged_over_directions_N_per_m": 1.8, "outer_atoms_move_out_from_slab_middle_A": {"O": 0.01}}, "structure": {"cell": {"a": 4.843, "b": 5.799, "c": 5.168, "beta": 91.31}, "sites": [["In", "2e", 0, 0.1772, 0.25], ["Ta", "2f", 0.5, 0.6733, 0.25], ["O", "4g", 0.2404, 0.1202, 0.5994], ["O", "4g", 0.2856, 0.3969, 0.0633]], "relaxed_in": "r²SCAN", "starting_structure": "a measured one from the Crystallography Open Database", "slab": {"atoms": 36, "thickness_A": 17.4, "surface_cell": {"a": 4.84, "b": 5.17, "gamma": 91.3}}}, "ground_state": {"method": "r²SCAN", "program": "dft", "energy_above_hull_meV_per_atom": 0, "magnetic_order": "none"}, "run_times": {"this_property": ["The learned potential PET-OMat, first guess at the structure, which DFT may not use (12 atoms): 7 s on 4 vCPUs (Intel Xeon).", "The learned potential PET-OMat, screening and relaxations of candidate slabs, 3 runs (at most 128 atoms): from 64 s (1 face) to 8.5 min (14 faces) on 16 vCPUs (AMD EPYC), summing to 11 min.", "r²SCAN relaxation in a fixed cell, 6 runs (cell with vacuum): from 22 s (24 atoms, 16 k-points, 6 steps) to 3.2 min (72 atoms, 9 k-points, 6 steps) on 16 vCPUs, summing to 6.3 min.", "r²SCAN single point, 7 runs: from 12 s (24 atoms, 20 k-points, cell with vacuum) to 66 s (48 atoms, 4 k-points, cell with vacuum) on 4 vCPUs, summing to 2.7 min.", "r²SCAN single point, 5 runs (cell with vacuum): from 10 s (36 atoms, 20 k-points) to 31 s (48 atoms, 9 k-points) on 16 vCPUs, summing to 87 s.", "r²SCAN single point with band energies, 3 runs (cell with vacuum): from 23 s (36 atoms, 20 k-points, bands at 38 k-points) to 81 s (72 atoms, 9 k-points, bands at 20 k-points) on 16 vCPUs, summing to 2.4 min.", "r²SCAN single point with band energies, 2 runs (12 atoms, bands at 1 k-point): 5 s (36 k-points) and 6 s (54 k-points) on 4 vCPUs (Intel Xeon).", "HSE06 single point with band energies (12 atoms, 36 k-points, bands at 8 k-points): 40 s on 16 vCPUs (Intel Xeon).", "HSE06 single point, 3 runs (cell with vacuum): from 75 s (24 atoms, 9 k-points) to 7.5 min (48 atoms, 4 k-points) on 16 vCPUs (AMD EPYC), summing to 10 min.", "Together these used 8.7 vCPU-hours.", "These runs were for 3 cuts of its faces together."]}}